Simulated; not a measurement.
{"material": "amorphous SiO₂/largely crystalline HfO₂ with an oxide layer of 75% B and 25% Sn", "family": "dipole layers between amorphous silica and largely crystalline hafnia", "design": {"dopant": "Sn", "codopant": "B", "share": 75}, "added_cations_1e14_per_cm2": {"B": 5.44, "Sn": 1.81}, "method": "Learned potentials made this structure. NEP89 quenched the two films, and PET-MAD relaxed them, and then, with every mass set to 25 u, melted the middle of the stack at 5000 K, held it at 3200 K for 4.5 ps, cooled it to 1400 K in 9 ps and then to 100 K, and relaxed it. r²SCAN at 500 eV (PAW, Γ point, dipole correction) then relaxed it for up to 12 steps, towards 0.12 eV/Å. Atoms tagged 0 stayed where the potentials put them, and those tagged 2 moved as one body. The undoped stacks' and crystalline oxides' values were calculated beforehand in the DFT code, with the same PAW files. A threshold shift is the vacuum step of a blank, which is the same stack with a layer of HfO₂, less this stack's.", "check_against_measurements": "This method missed its check: for six elements, differences between mean shifts were 0.32 V off, where 0.25 was allowed and predicting no change gives 0.44. That supports a large change's direction, and not its size. The other quantities are unchecked. No measured shift was compared for B. No measured shift was compared for Sn.", "limits": "There is no silicon channel, gate metal or fixed charge, and the layer was put at the interface by hand. The potentials have no explicit long-range electrostatics. PET-MAD's energies favour large dipoles more than r²SCAN's do, so it probably exaggerates differences between layers. The slab's free faces can set its gap. The melt's height is fixed by an assumed volume for each oxide, which the added thickness mostly repeats.", "note": "This is one small glass. Its step scatters from glass to glass by 0.6 to 1.2 V, depending on the layer, so only the mean of many is a prediction. A state's shares are as the DFT code divides it among the atoms, and another division would give other shares.", "zero_of_the_shifts": "The blank only adds HfO₂ to HfO₂, which should shift nothing, yet its vacuum step lies 0.26 ± 0.05 V from that of the stack with no layer, for an unknown cause. So the zero of these shifts is unsure by about that much, and those from the blank were mostly more negative than the measured ones. This layer's mean shift is negative from the blank and positive from the stack with no layer, so the calculation doesn't show which way it moves a threshold.", "threshold_shift_of_all_cells_V": {"mean": -0.013, "standard_error": 0.08, "cells": 111, "mean_from_the_stack_with_no_layer": 0.24}, "r2SCAN": {"vacuum_step_hafnia_less_silica_eV": -1.333, "slab_gap_eV": 3.774, "highest_filled_state_shares": {"Si": 0.0, "O": 0.94, "Hf": 0.06, "B": 0.0, "Sn": 0.0}, "lowest_empty_state_shares": {"Si": 0.04, "O": 0.55, "Hf": 0.04, "B": 0.03, "Sn": 0.34}, "threshold_shift_V": -0.5, "largest_force_left_eV_per_angstrom": 0.097, "dopants": {"B": {"effective_coordination_number": 2.96, "oxygen_bond_angstrom": 1.367, "share_of_its_oxygens_on_Si": 0.19, "share_of_its_oxygens_on_Hf": 0.62}, "Sn": {"effective_coordination_number": 4.83, "oxygen_bond_angstrom": 2.019, "share_of_its_oxygens_on_Si": 0.2, "share_of_its_oxygens_on_Hf": 0.7}}, "Si_O_Si_bridges": 45, "oxygens_on_one_Si": 6, "O_O_bonds": 0}, "structure_from_the_learned_potentials": {"cell_angstrom": [10.5, 10.5, 29.0], "elements": "Si O O O O Si O Si O O O O O O O O Si O O O O Si Si O Si Si Si Si O O O O O O O O O Si O O O Si Si O O O Si O Si Si Si Si O O Si O O O O O O O Si Si O O Si Si O Si O O Hf O O O Hf O O Hf O Hf Hf Hf O O O Hf Hf Hf O O O O O O O O O O O Hf O Hf Hf O O O Hf Hf O Hf O Hf O O O O O Hf Hf O O O O O Hf O O O O Hf Hf O Hf O O O O O O O Hf Hf O O O B O O O Sn O O O O O B B O O Sn B B B", "tags": "111110011001101000000000011101110111111111001001100110110110101100000001212111111121211212121212122122221121111111212222212221112212211122221222111111111111111111111", "positions_angstrom": [[2.028, 9.606, 11.524], [6.32, 4.497, 11.605], [6.794, 8.759, 12.79], [2.568, 8.076, 11.166], [4.194, 0.415, 10.318], [8.188, 0.898, 6.932], [1.486, 5.811, 5.283], [4.086, 1.137, 11.754], [0.618, 6.556, 11.96], [5.612, 6.841, 7.279], [10.018, 4.666, 8.542], [8.256, 3.322, 10.095], [9.843, 4.831, 13.36], [2.063, 1.444, 7.903], [8.578, 8.976, 10.659], [3.98, 1.221, 5.954], [5.26, 0.381, 6.525], [0.76, 6.857, 7.598], [5.217, 0.581, 8.125], [10.128, 4.132, 6.036], [8.543, 2.496, 7.258], [6.962, 6.324, 8.078], [1.515, 7.2, 6.192], [6.756, 0.891, 6.12], [4.861, 9.972, 9.233], [2.026, 6.53, 11.185], [9.234, 2.196, 10.797], [7.008, 1.688, 13.022], [9.312, 0.175, 5.957], [3.422, 2.628, 11.615], [8.716, 5.645, 11.088], [3.059, 5.447, 11.815], [3.102, 7.544, 6.406], [0.853, 9.368, 12.582], [4.494, 4.106, 13.457], [3.047, 0.055, 12.41], [6.226, 9.379, 9.852], [0.191, 3.43, 13.298], [1.59, 10.343, 10.122], [10.171, 1.476, 9.6], [6.665, 5.46, 9.395], [6.058, 4.488, 13.206], [1.259, 4.335, 5.996], [4.125, 8.691, 8.54], [1.694, 5.872, 9.754], [7.865, 5.227, 7.212], [2.407, 1.551, 6.272], [8.89, 7.369, 12.958], [9.644, 6.065, 12.339], [0.943, 5.465, 8.419], [9.067, 4.085, 7.291], [7.708, 9.148, 9.268], [6.983, 3.204, 13.633], [0.387, 9.993, 7.822], [8.34, 8.785, 12.261], [10.289, 2.531, 14.583], [1.448, 0.438, 5.576], [8.095, 1.469, 11.787], [6.477, 5.884, 13.872], [7.754, 7.709, 8.51], [10.336, 2.769, 11.851], [8.077, 10.421, 8.277], [7.509, 4.707, 10.548], [3.179, 3.977, 12.524], [0.643, 8.482, 5.639], [5.111, 9.277, 6.2], [0.287, 9.986, 6.198], [4.492, 8.036, 7.084], [2.027, 2.975, 5.539], [0.948, 0.635, 8.823], [1.867, 4.512, 7.499], [1.791, 3.738, 13.334], [8.442, 9.635, 22.179], [2.228, 2.337, 16.231], [4.562, 9.628, 23.665], [5.404, 3.105, 18.351], [10.429, 0.608, 19.644], [7.431, 9.381, 15.781], [6.184, 8.417, 18.468], [1.999, 6.125, 17.671], [6.574, 0.786, 18.878], [4.583, 7.757, 19.548], [0.608, 0.873, 23.276], [0.77, 9.05, 16.678], [7.327, 0.886, 21.896], [1.426, 7.97, 18.32], [8.884, 6.151, 20.068], [5.859, 0.881, 23.289], [5.502, 6.209, 17.035], [3.2, 6.119, 22.185], [3.866, 9.613, 19.973], [1.753, 9.621, 23.703], [5.676, 5.849, 19.039], [4.562, 6.122, 23.667], [3.342, 6.163, 20.128], [1.754, 6.118, 23.704], [0.516, 2.56, 19.765], [7.007, 6.134, 23.717], [1.757, 2.62, 23.703], [7.182, 4.616, 17.006], [4.612, 4.378, 21.702], [0.61, 7.871, 23.28], [4.608, 0.876, 21.704], [0.609, 4.371, 23.279], [0.341, 2.442, 16.474], [0.289, 0.507, 17.517], [4.565, 2.63, 23.658], [4.456, 4.929, 16.065], [7.396, 2.612, 18.059], [10.263, 7.74, 19.555], [9.207, 5.357, 15.888], [4.65, 0.917, 19.481], [0.619, 5.756, 19.074], [9.884, 4.178, 19.571], [9.855, 0.885, 21.692], [3.602, 2.526, 20.12], [9.859, 7.88, 21.696], [4.612, 7.87, 21.707], [9.812, 9.634, 23.65], [5.859, 4.381, 23.291], [8.445, 6.134, 22.185], [4.702, 10.032, 15.686], [7.33, 7.882, 21.899], [7.008, 2.632, 23.711], [7.005, 9.632, 23.708], [2.69, 8.808, 16.0], [4.369, 4.41, 19.648], [0.808, 9.523, 20.136], [2.081, 0.871, 21.888], [9.813, 6.129, 23.658], [8.684, 9.852, 19.857], [8.443, 2.635, 22.18], [3.198, 9.622, 22.186], [8.173, 2.898, 19.903], [7.666, 9.611, 18.058], [7.33, 6.778, 16.194], [9.857, 4.383, 21.696], [2.086, 7.87, 21.895], [7.33, 4.388, 21.901], [2.082, 4.37, 21.89], [5.051, 1.836, 15.844], [9.815, 2.631, 23.652], [5.861, 7.878, 23.294], [3.198, 2.622, 22.181], [7.865, 0.936, 16.717], [5.53, 1.265, 12.473], [2.996, 4.363, 18.186], [4.004, 8.848, 15.754], [0.172, 9.605, 14.881], [9.37, 3.219, 17.715], [0.624, 6.861, 16.154], [3.896, 3.184, 16.738], [9.165, 9.875, 13.101], [4.882, 7.739, 15.48], [0.873, 4.614, 16.476], [9.434, 8.516, 17.811], [7.36, 0.798, 14.323], [7.54, 0.249, 15.524], [4.536, 0.688, 16.378], [3.944, 0.741, 17.624], [3.819, 7.132, 17.774], [6.683, 7.796, 14.508], [10.436, 9.633, 13.553], [0.021, 5.628, 16.101], [7.962, 5.521, 16.349]]}, "structure_after_r2SCAN": {"cell_angstrom": [10.5, 10.5, 29.0], "elements": "Si O O O O Si O Si O O O O O O O O Si O O O O Si Si O Si Si Si Si O O O O O O O O O Si O O O Si Si O O O Si O Si Si Si Si O O Si O O O O O O O Si Si O O Si Si O Si O O Hf O O O Hf O O Hf O Hf Hf Hf O O O Hf Hf Hf O O O O O O O O O O O Hf O Hf Hf O O O Hf Hf O Hf O Hf O O O O O Hf Hf O O O O O Hf O O O O Hf Hf O Hf O O O O O O O Hf Hf O O O B O O O Sn O O O O O B B O O Sn B B B", "tags": "111110011001101000000000011101110111111111001001100110110110101100000001212111111121211212121212122122221121111111212222212221112212211122221222111111111111111111111", "positions_angstrom": [[2.044, 9.592, 11.497], [6.321, 4.391, 11.552], [6.798, 8.686, 12.699], [2.59, 8.065, 11.143], [4.156, 0.399, 10.294], [8.188, 0.898, 6.932], [1.486, 5.811, 5.283], [4.07, 1.133, 11.722], [0.611, 6.544, 11.894], [5.612, 6.841, 7.279], [10.018, 4.666, 8.542], [8.259, 3.311, 10.027], [9.863, 4.793, 13.304], [2.063, 1.444, 7.903], [8.602, 8.957, 10.623], [3.98, 1.221, 5.954], [5.26, 0.381, 6.525], [0.76, 6.857, 7.598], [5.217, 0.581, 8.125], [10.128, 4.132, 6.036], [8.543, 2.496, 7.258], [6.962, 6.324, 8.078], [1.515, 7.2, 6.192], [6.756, 0.891, 6.12], [4.861, 9.972, 9.233], [2.042, 6.523, 11.161], [9.232, 2.189, 10.734], [7.011, 1.643, 12.953], [9.312, 0.175, 5.957], [3.405, 2.617, 11.549], [8.696, 5.624, 11.067], [3.074, 5.448, 11.809], [3.102, 7.544, 6.406], [0.849, 9.338, 12.517], [4.499, 4.029, 13.4], [3.046, 0.049, 12.396], [6.232, 9.391, 9.851], [0.202, 3.389, 13.215], [1.591, 10.343, 10.111], [10.165, 1.467, 9.55], [6.653, 5.464, 9.39], [6.063, 4.402, 13.151], [1.259, 4.335, 5.996], [4.125, 8.691, 8.54], [1.739, 5.844, 9.734], [7.865, 5.227, 7.212], [2.407, 1.551, 6.272], [8.903, 7.332, 12.944], [9.652, 6.033, 12.299], [0.943, 5.465, 8.419], [9.067, 4.085, 7.291], [7.71, 9.148, 9.258], [6.996, 3.139, 13.61], [0.387, 9.993, 7.822], [8.351, 8.742, 12.213], [10.285, 2.431, 14.445], [1.448, 0.438, 5.576], [8.109, 1.456, 11.725], [6.496, 5.801, 13.788], [7.754, 7.709, 8.51], [10.354, 2.774, 11.752], [8.077, 10.421, 8.277], [7.504, 4.676, 10.512], [3.181, 3.958, 12.471], [0.643, 8.482, 5.639], [5.111, 9.277, 6.2], [0.287, 9.986, 6.198], [4.492, 8.036, 7.084], [2.027, 2.975, 5.539], [0.948, 0.635, 8.823], [1.867, 4.512, 7.499], [1.793, 3.714, 13.274], [8.412, 9.446, 21.982], [2.242, 2.181, 16.038], [4.531, 9.439, 23.468], [5.416, 2.947, 18.164], [10.417, 0.443, 19.475], [7.452, 9.266, 15.639], [6.167, 8.246, 18.28], [2.024, 5.944, 17.534], [6.562, 0.609, 18.674], [4.55, 7.588, 19.361], [0.577, 0.684, 23.079], [0.807, 8.904, 16.564], [7.296, 0.697, 21.699], [1.455, 7.8, 18.186], [8.869, 5.969, 19.869], [5.828, 0.692, 23.093], [5.528, 6.078, 16.881], [3.169, 5.93, 21.988], [3.837, 9.444, 19.773], [1.722, 9.432, 23.507], [5.657, 5.693, 18.877], [4.531, 5.934, 23.47], [3.307, 5.976, 19.918], [1.723, 5.929, 23.507], [0.516, 2.398, 19.586], [6.976, 5.946, 23.521], [1.726, 2.431, 23.506], [7.194, 4.499, 16.862], [4.581, 4.189, 21.505], [0.579, 7.682, 23.084], [4.577, 0.687, 21.507], [0.578, 4.182, 23.082], [0.36, 2.282, 16.321], [0.328, 0.362, 17.38], [4.534, 2.441, 23.462], [4.464, 4.798, 15.935], [7.411, 2.465, 17.868], [10.261, 7.556, 19.379], [9.24, 5.246, 15.801], [4.638, 0.734, 19.281], [0.618, 5.579, 18.91], [9.885, 4.013, 19.385], [9.824, 0.696, 21.495], [3.602, 2.337, 19.922], [9.828, 7.691, 21.5], [4.581, 7.682, 21.51], [9.781, 9.446, 23.453], [5.828, 4.192, 23.095], [8.414, 5.945, 21.988], [4.7, 9.91, 15.448], [7.299, 7.694, 21.702], [6.977, 2.443, 23.515], [6.974, 9.443, 23.512], [2.716, 8.67, 15.847], [4.366, 4.229, 19.462], [0.786, 9.36, 19.966], [2.05, 0.682, 21.691], [9.782, 5.94, 23.461], [8.657, 9.659, 19.691], [8.412, 2.446, 21.984], [3.167, 9.433, 21.99], [8.166, 2.708, 19.713], [7.657, 9.441, 17.903], [7.378, 6.678, 16.075], [9.826, 4.194, 21.499], [2.054, 7.681, 21.698], [7.299, 4.199, 21.704], [2.05, 4.182, 21.693], [5.056, 1.713, 15.645], [9.784, 2.442, 23.455], [5.83, 7.689, 23.097], [3.167, 2.434, 21.984], [7.938, 0.804, 16.568], [5.532, 1.258, 12.39], [2.979, 4.161, 18.018], [4.021, 8.718, 15.573], [0.185, 9.56, 14.809], [9.377, 3.077, 17.531], [0.678, 6.713, 16.006], [3.903, 3.04, 16.559], [9.166, 9.839, 13.049], [4.906, 7.617, 15.326], [0.904, 4.455, 16.311], [9.454, 8.363, 17.647], [7.348, 0.697, 14.209], [7.578, 0.134, 15.39], [4.54, 0.555, 16.158], [3.958, 0.586, 17.412], [3.822, 6.975, 17.587], [6.718, 7.704, 14.401], [10.441, 9.598, 13.489], [0.06, 5.488, 15.965], [7.991, 5.414, 16.233]]}, "run_times": ["melt and quench of 2 cells with the learned potential PET-MAD, 64 runs (165 atoms): 3,891 to 7,274 s each on 4 vCPUs (AMD EPYC).", "r²SCAN relaxation, 127 runs (165 atoms): 132 to 909 s each on 16 vCPUs (AMD EPYC, Intel Xeon).", "HSE06 single point, 4 runs (165 atoms): 714 to 772 s each on 16 vCPUs (Intel Xeon)."]}